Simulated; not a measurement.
{"material": "amorphous SiO₂/largely crystalline HfO₂ with an oxide layer of 75% Tm and 25% In", "family": "dipole layers between amorphous silica and largely crystalline hafnia", "design": {"dopant": "Tm", "codopant": "In", "share": 25}, "added_cations_1e14_per_cm2": {"In": 1.81, "Tm": 5.44}, "method": "Learned potentials made this structure. NEP89 quenched the two films, and PET-MAD relaxed them, and then, with every mass set to 25 u, melted the middle of the stack at 5000 K, held it at 3200 K for 4.5 ps, cooled it to 1400 K in 9 ps and then to 100 K, and relaxed it. r²SCAN in our DFT code at 500 eV (PAW, Γ point, dipole correction) then relaxed it for up to 12 steps, towards 0.12 eV/Å. Atoms tagged 0 stayed where the potentials put them, and those tagged 2 moved as one body. The undoped stacks' and crystalline oxides' values were calculated beforehand in our DFT code, with the same PAW files. A threshold shift is the vacuum step of a blank, which is the same stack with a layer of HfO₂, less this stack's. The learned potential is poor for open 4f shells, so it melted Lu in place of Tm, and only the DFT relaxation tells the two apart. There Tm is trivalent, with its 4f electrons held in the core, so their levels are left out of the gap.", "check_against_measurements": "This method missed its check: for six elements, differences between mean shifts were 0.32 V off, where 0.25 was allowed and predicting no change gives 0.44. That supports a large change's direction, and not its size. The other quantities are unchecked. No measured shift was compared for In. No measured shift was compared for Tm.", "limits": "There is no silicon channel, gate metal or fixed charge, and the layer was put at the interface by hand. The potentials have no explicit long-range electrostatics. PET-MAD's energies favour large dipoles more than r²SCAN's do, so it probably exaggerates differences between layers. The slab's free faces can set its gap. The melt's height is fixed by an assumed volume for each oxide, which the added thickness mostly repeats.", "note": "This is one small glass. Its step scatters from glass to glass by 0.6 to 1.2 V, depending on the layer, so only the mean of many is a prediction. A state's shares are as our DFT code divides it among the atoms, and another division would give other shares.", "caution": "Some of these results are doubtful; see the notes after them.", "zero_of_the_shifts": "The blank only adds HfO₂ to HfO₂, which should shift nothing, yet its vacuum step lies 0.26 ± 0.05 V from that of the stack with no layer, for an unknown cause. So the zero of these shifts is unsure by about that much, and those from the blank were mostly more negative than the measured ones. This layer's mean shift is negative from the blank and positive from the stack with no layer, so the calculation doesn't show which way it moves a threshold.", "threshold_shift_of_all_cells_V": {"mean": -0.171, "standard_error": 0.075, "cells": 128, "mean_from_the_stack_with_no_layer": 0.094}, "r2SCAN": {"vacuum_step_hafnia_less_silica_eV": -1.145, "slab_gap_eV": 3.841, "highest_filled_state_shares": {"O": 0.95, "Si": 0.0, "Hf": 0.05, "Tm": 0.0, "In": 0.0}, "lowest_empty_state_shares": {"O": 0.42, "Si": 0.0, "Hf": 0.57, "Tm": 0.0, "In": 0.0}, "threshold_shift_V": -0.71, "largest_force_left_eV_per_angstrom": 0.072, "dopants": {"In": {"effective_coordination_number": 4.68, "oxygen_bond_angstrom": 2.101, "share_of_its_oxygens_on_Si": 0.44, "share_of_its_oxygens_on_Hf": 0.44}, "Tm": {"effective_coordination_number": 4.91, "oxygen_bond_angstrom": 2.213, "share_of_its_oxygens_on_Si": 0.52, "share_of_its_oxygens_on_Hf": 0.66}}, "Si_O_Si_bridges": 37, "oxygens_on_one_Si": 22, "O_O_bonds": 0}, "structure_from_the_learned_potentials": {"cell_angstrom": [10.5, 10.5, 29.0], "elements": "O O O O O O O O O O Si O O Si O Si O Si Si Si O O Si O Si Si O O O O O O O O O Si Si Si Si O O O O Si Si Si Si O O O O O O Si O Si Si Si O Si Si O O O Si O O O O O O O Hf O O Hf O O O Hf Hf O Hf O Hf Hf Hf Hf O Hf O O Hf O O O Hf Hf Hf O O O O O O O O O O O O Hf Hf O Hf Hf O O O Hf O O Hf O O O O O Hf O O O O O O Hf O O Hf O O O O Hf O Tm Tm O O Tm O O Tm O O O Tm Tm In O O O In O", "tags": "00000010100110011001011100111000000101111111001101010010101110101011111111121122221111221121212211222221111222121122121111112121212212212211222211111111111111111111", "positions_angstrom": [[5.554, 1.892, 6.177], [6.562, 4.452, 5.669], [10.26, 9.547, 7.614], [0.335, 1.472, 8.733], [4.855, 10.169, 7.542], [3.696, 0.195, 5.201], [6.974, 1.471, 10.935], [0.95, 10.071, 5.288], [2.052, 8.47, 15.119], [6.982, 8.707, 7.642], [5.445, 3.518, 6.471], [2.106, 4.775, 12.422], [2.109, 0.052, 12.125], [2.313, 3.588, 6.105], [0.058, 5.784, 7.88], [3.361, 7.661, 9.476], [5.147, 6.053, 12.691], [0.138, 5.9, 6.266], [1.889, 1.726, 8.337], [9.241, 1.769, 12.842], [4.656, 7.613, 8.447], [1.967, 7.249, 8.742], [2.812, 6.084, 17.396], [7.938, 3.46, 9.368], [2.177, 0.62, 5.661], [10.296, 10.442, 8.943], [8.342, 7.68, 11.796], [7.886, 2.307, 13.694], [7.443, 3.371, 16.251], [8.821, 9.131, 5.584], [3.919, 3.954, 6.013], [5.776, 3.847, 8.061], [0.394, 7.495, 5.916], [2.238, 0.575, 7.269], [6.264, 9.827, 5.401], [2.231, 10.35, 10.554], [7.304, 8.705, 6.029], [5.531, 5.057, 11.425], [0.86, 6.146, 9.205], [9.612, 5.631, 12.764], [0.73, 9.791, 10.065], [6.26, 5.606, 10.06], [3.228, 9.148, 10.087], [2.795, 5.059, 10.967], [7.601, 5.665, 6.111], [6.919, 4.729, 8.865], [7.582, 2.062, 15.327], [1.404, 6.034, 14.513], [7.612, 5.646, 7.734], [3.432, 6.555, 10.698], [9.173, 5.46, 5.665], [9.321, 2.462, 11.375], [2.057, 3.175, 7.652], [10.387, 9.056, 6.072], [9.246, 0.164, 12.78], [5.102, 0.3, 6.057], [8.6, 7.692, 16.121], [5.566, 8.991, 8.407], [1.676, 4.854, 9.829], [1.031, 7.264, 15.478], [8.268, 2.038, 10.161], [7.103, 7.134, 5.574], [7.285, 4.773, 18.419], [1.957, 2.213, 5.239], [9.839, 7.037, 11.833], [1.336, 4.87, 5.755], [5.986, 9.304, 9.917], [7.845, 6.454, 15.353], [4.186, 4.173, 11.029], [10.324, 6.625, 10.336], [2.642, 1.241, 9.723], [6.162, 1.285, 15.395], [3.255, 8.463, 19.618], [4.648, 9.436, 16.364], [8.424, 2.441, 20.048], [1.414, 7.269, 22.267], [2.334, 1.644, 17.035], [2.57, 4.971, 18.566], [8.414, 5.904, 23.743], [10.164, 4.604, 23.372], [4.916, 2.02, 22.27], [4.916, 5.901, 23.739], [10.224, 2.97, 19.498], [4.817, 7.319, 20.234], [0.43, 4.468, 13.712], [6.573, 6.318, 19.584], [6.662, 9.853, 23.369], [6.667, 4.608, 23.37], [0.027, 2.388, 13.664], [3.439, 4.298, 20.18], [6.663, 8.38, 21.977], [9.996, 4.6, 18.502], [1.413, 2.018, 22.271], [3.473, 7.442, 17.965], [1.413, 8.709, 23.792], [8.412, 0.651, 23.746], [3.944, 2.386, 15.716], [9.034, 0.133, 17.527], [10.162, 9.855, 23.37], [3.165, 3.13, 21.985], [10.164, 3.13, 21.983], [8.411, 8.71, 23.789], [4.918, 3.461, 23.796], [7.905, 9.134, 16.423], [2.339, 9.964, 18.38], [1.282, 6.674, 16.99], [3.646, 5.479, 16.17], [4.911, 0.651, 23.742], [10.164, 8.38, 21.98], [3.164, 8.382, 21.98], [9.938, 9.251, 18.463], [8.414, 7.268, 22.264], [3.307, 1.267, 18.909], [6.51, 8.564, 13.512], [4.913, 7.269, 22.265], [3.165, 4.604, 23.372], [3.524, 0.649, 14.921], [1.415, 5.9, 23.74], [4.554, 2.345, 20.157], [5.994, 9.523, 17.823], [1.579, 7.494, 20.139], [8.944, 1.269, 15.743], [8.662, 4.87, 16.95], [4.644, 10.118, 19.21], [8.415, 3.461, 23.796], [10.064, 4.106, 15.583], [10.161, 5.852, 21.784], [6.418, 7.712, 18.199], [8.414, 2.018, 22.271], [10.255, 1.836, 17.85], [1.413, 3.458, 23.799], [3.156, 0.603, 21.785], [5.471, 0.376, 12.634], [3.164, 5.853, 21.785], [10.16, 0.602, 21.786], [2.556, 10.021, 16.328], [4.914, 8.709, 23.793], [6.661, 0.603, 21.785], [0.572, 2.183, 15.883], [4.678, 2.209, 17.649], [1.411, 0.65, 23.744], [6.666, 5.853, 21.782], [6.667, 3.131, 21.982], [3.162, 9.856, 23.37], [9.032, 6.837, 17.426], [7.209, 6.633, 13.287], [0.666, 9.8, 13.39], [0.807, 0.221, 15.475], [0.417, 7.946, 12.563], [10.158, 7.316, 19.202], [2.112, 3.31, 15.029], [1.764, 2.486, 19.958], [3.578, 5.182, 14.099], [5.232, 4.686, 19.747], [10.041, 7.94, 15.329], [7.258, 0.596, 18.238], [6.439, 2.814, 19.018], [7.068, 9.769, 11.569], [5.892, 2.338, 12.6], [4.711, 3.392, 14.15], [8.803, 0.524, 9.523], [6.676, 4.174, 12.117], [5.387, 9.992, 14.457], [8.334, 7.063, 20.183]]}, "structure_after_r2SCAN": {"cell_angstrom": [10.5, 10.5, 29.0], "elements": "O O O O O O O O O O Si O O Si O Si O Si Si Si O O Si O Si Si O O O O O O O O O Si Si Si Si O O O O Si Si Si Si O O O O O O Si O Si Si Si O Si Si O O O Si O O O O O O O Hf O O Hf O O O Hf Hf O Hf O Hf Hf Hf Hf O Hf O O Hf O O O Hf Hf Hf O O O O O O O O O O O O Hf Hf O Hf Hf O O O Hf O O Hf O O O O O Hf O O O O O O Hf O O Hf O O O O Hf O Tm Tm O O Tm O O Tm O O O Tm Tm In O O O In O", "tags": "00000010100110011001011100111000000101111111001101010010101110101011111111121122221111221121212211222221111222121122121111112121212212212211222211111111111111111111", "positions_angstrom": [[5.554, 1.892, 6.177], [6.562, 4.452, 5.669], [10.26, 9.547, 7.614], [0.335, 1.472, 8.733], [4.855, 10.169, 7.542], [3.696, 0.195, 5.201], [7.062, 1.554, 10.912], [0.95, 10.071, 5.288], [2.31, 8.581, 15.042], [6.982, 8.707, 7.642], [5.445, 3.518, 6.471], [2.192, 4.806, 12.353], [2.166, 0.102, 12.109], [2.313, 3.588, 6.105], [0.058, 5.784, 7.88], [3.368, 7.686, 9.461], [5.25, 6.138, 12.645], [0.138, 5.9, 6.266], [1.889, 1.726, 8.337], [9.432, 1.88, 12.79], [4.656, 7.613, 8.447], [2.01, 7.253, 8.679], [3.112, 6.279, 17.303], [7.981, 3.492, 9.329], [2.177, 0.62, 5.661], [10.296, 10.442, 8.943], [8.474, 7.759, 11.691], [8.113, 2.494, 13.654], [7.696, 3.452, 16.278], [8.821, 9.131, 5.584], [3.919, 3.954, 6.013], [5.776, 3.847, 8.061], [0.394, 7.495, 5.916], [2.238, 0.575, 7.269], [6.264, 9.827, 5.401], [2.252, 10.374, 10.541], [7.304, 8.705, 6.029], [5.621, 5.124, 11.411], [0.939, 6.131, 9.158], [9.709, 5.748, 12.745], [0.756, 9.809, 10.053], [6.285, 5.66, 10.02], [3.238, 9.167, 10.074], [2.886, 5.075, 10.906], [7.601, 5.665, 6.111], [6.919, 4.729, 8.865], [7.838, 2.177, 15.287], [1.596, 6.12, 14.431], [7.612, 5.646, 7.734], [3.452, 6.593, 10.685], [9.173, 5.46, 5.665], [9.445, 2.52, 11.295], [2.057, 3.175, 7.652], [10.387, 9.056, 6.072], [9.391, 0.279, 12.772], [5.102, 0.3, 6.057], [8.87, 7.816, 16.0], [5.566, 8.991, 8.407], [1.787, 4.844, 9.753], [1.296, 7.372, 15.388], [8.351, 2.089, 10.126], [7.103, 7.134, 5.574], [7.704, 4.95, 18.363], [1.957, 2.213, 5.239], [9.965, 7.124, 11.768], [1.336, 4.87, 5.755], [6.0, 9.334, 9.907], [8.102, 6.561, 15.262], [4.289, 4.219, 11.028], [10.446, 6.612, 10.318], [2.651, 1.261, 9.712], [6.435, 1.36, 15.329], [3.66, 8.652, 19.514], [4.934, 9.607, 16.347], [8.825, 2.656, 19.929], [1.842, 7.488, 22.123], [2.657, 1.77, 16.961], [2.896, 5.184, 18.486], [8.842, 6.122, 23.599], [10.592, 4.823, 23.228], [5.345, 2.239, 22.126], [5.345, 6.119, 23.595], [10.618, 3.156, 19.369], [5.232, 7.515, 20.094], [0.562, 4.585, 13.613], [6.99, 6.531, 19.456], [7.09, 10.072, 23.225], [7.095, 4.826, 23.226], [0.26, 2.495, 13.552], [3.851, 4.506, 20.049], [7.091, 8.599, 21.833], [10.372, 4.782, 18.364], [1.841, 2.237, 22.127], [3.758, 7.658, 17.828], [1.841, 8.928, 23.648], [8.84, 0.87, 23.602], [4.241, 2.42, 15.636], [9.473, 0.228, 17.346], [10.59, 10.073, 23.226], [3.593, 3.348, 21.841], [10.592, 3.349, 21.84], [8.839, 8.928, 23.645], [5.346, 3.679, 23.652], [8.233, 9.285, 16.258], [2.709, 10.158, 18.369], [1.554, 6.821, 16.914], [3.912, 5.684, 16.057], [5.339, 0.87, 23.598], [10.592, 8.599, 21.836], [3.592, 8.6, 21.836], [10.399, 9.304, 18.199], [8.842, 7.487, 22.12], [3.691, 1.441, 18.839], [6.713, 8.608, 13.444], [5.341, 7.487, 22.121], [3.593, 4.823, 23.228], [3.73, 0.706, 14.849], [1.843, 6.118, 23.596], [4.977, 2.553, 20.02], [6.379, 9.746, 17.718], [1.987, 7.683, 20.026], [9.231, 1.423, 15.63], [8.968, 5.019, 16.838], [5.053, 10.295, 19.128], [8.843, 3.68, 23.652], [10.325, 4.189, 15.505], [10.59, 6.07, 21.64], [6.802, 7.928, 18.076], [8.842, 2.236, 22.127], [10.593, 1.996, 17.747], [1.842, 3.677, 23.655], [3.585, 0.821, 21.641], [5.684, 0.448, 12.627], [3.592, 6.072, 21.641], [10.588, 0.821, 21.642], [2.823, 10.106, 16.315], [5.342, 8.927, 23.649], [7.089, 0.821, 21.641], [0.888, 2.316, 15.795], [5.036, 2.313, 17.535], [1.839, 0.868, 23.6], [7.094, 6.071, 21.638], [7.095, 3.35, 21.838], [3.591, 10.074, 23.226], [9.33, 6.971, 17.298], [7.37, 6.667, 13.2], [0.772, 9.852, 13.434], [1.002, 0.301, 15.549], [0.545, 8.039, 12.478], [10.597, 7.366, 19.025], [2.408, 3.426, 14.952], [2.167, 2.689, 19.844], [3.716, 5.207, 14.04], [5.61, 4.907, 19.562], [10.312, 8.049, 15.198], [7.718, 0.748, 18.115], [6.852, 2.982, 18.826], [7.204, 9.829, 11.48], [6.093, 2.422, 12.593], [4.973, 3.482, 14.1], [8.817, 0.519, 9.542], [6.821, 4.292, 12.075], [5.608, 10.023, 14.407], [8.755, 7.281, 20.038]]}, "notes_on_the_results": {"known_limit": "Where our DFT code holds a lanthanide's 4f shell in the core, it uses pslibrary's PAW files with an added f projector. That projector was set by agreement with VASP, so a repeat in VASP isn't wholly independent. "}, "run_times": ["melt and quench of 2 cells with the learned potential PET-MAD, 64 runs (164 atoms): 2,062 to 6,628 s each on 4 vCPUs (AMD EPYC, Intel Xeon).", "r²SCAN relaxation in our DFT code, 128 runs (164 atoms): 166 to 1,168 s each on 16 vCPUs (AMD EPYC, Intel Xeon).", "HSE06 single point in our DFT code, 4 runs (164 atoms): 522 to 1,091 s each on 16 vCPUs (AMD EPYC, Intel Xeon)."]}